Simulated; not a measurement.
{"formula": "Y2Ag2Al3", "space_group": "Cmcm", "property": "optical response and colour of a metal", "method": {"name": "r²SCAN", "program": "dft", "known_error": "In our tests on 21 metals, its reflectance near 633 nm missed the measured one by 4 percentage points in the median, but by 19 to 28 in copper, TiN and AuAl₂, and in an earlier test by 38 in VN."}, "notes": ["The spectrum is that of independent particles, without local fields or spin–orbit coupling. The free electrons' damping isn't calculated, but taken as 0.1 eV. The transitions between bands are smeared by 0.1 eV, and their lifetimes, which would smooth peaks and dips, are left out.", "A reflectance is a flat surface's at normal incidence, and the colour is that of its mirror reflection in daylight. They and ε are means over polarisations. The film is free-standing and has that mean ε, and the sunlight is AM1.5G. The sphere is far smaller than the wavelength, and a value for a range is a mean over photon energy.", "r²SCAN puts the filled d bands of Ag too high, so any transitions from them begin too low, in a true metal by some tenths of an eV.", "The lowest plasmon is taken as the first energy at which ε₁ rises through zero with an ε₂ under 2, or under 5 if that zero is sharp. The strongest peak of energy loss can lie far higher. Over 8 eV ε₁ often grazes zero, so the plasmon can be many eV wide, and another zero could have counted. Its energy hasn't been tested against measurement."], "values": {"unscreened_plasma_energy_of_free_electrons_eV": 3.22, "least_unscreened_plasma_energy_over_polarisations_eV": 2.89, "polarisation_of_plasmon_and_onset": "along a", "lowest_plasmon_eV": 12.84, "interband_onset_eV": null, "reflectance_percent": {"450 nm": 44, "550 nm": 54, "633 nm": 52, "650 nm": 51}, "permittivity_at_633_nm": {"ε1": -0.92, "ε2": 17}, "interband_ε2": {"0.5 eV": 80, "0.75 eV": 41, "1 eV": 22, "1.25 eV": 19, "1.5 eV": 19, "2 eV": 17, "3 eV": 9.0, "5 eV": 8.5}, "plasmonic_quality_−ε1/ε2_at_633_nm": 0.05, "colour_CIELAB": {"L*": 77, "a*": -3, "b*": 8, "C*": 9}, "sunlight_absorbed_by_an_opaque_piece_percent": 43, "daylight_through_a_10_nm_film_percent": 30, "width_of_hyperbolic_range_eV": 0.0, "absorption_of_a_small_sphere_in_water_um2_per_um3": {"400 to 700 nm": 22, "700 to 1350 nm": 7.4}, "mean_interband_ε2_from_800_to_2500_nm": 32}, "structure": {"cell": {"a": 4.328, "b": 18.819, "c": 7.299}, "sites": [["Y", "4c", 0, 0.0506, 0.25], ["Y", "4c", 0, 0.8436, 0.25], ["Ag", "8f", 0, 0.3098, 0.5545], ["Al", "4c", 0, 0.2238, 0.25], ["Al", "8f", 0, 0.4397, 0.0743]], "relaxed_in": "r²SCAN", "starting_structure": "a calculated one from the Alexandria database"}, "ground_state": {"method": "r²SCAN", "program": "dft", "energy_above_hull_meV_per_atom": 90, "magnetic_order": "none"}, "notes_on_the_results": {"notes": ["The free electrons' plasma energy is 3.22 eV (3.8 along a, 2.9 along b and 2.9 along c). The plasmon is given for light polarised along a, where the crystal conducts best. That polarisation's ε₁ first rises through zero at 2.70 eV, but with an ε₂ of 9.6 that is too damped to count as a plasmon. The lowest zero that is sharp, or has little loss, is the plasmon at 12.84 eV.", "Up to 8 eV, the mean ε₂ of the transitions between bands has a local peak of 11 at 4.0 eV. For light polarised along a, the ε₂ of the transitions between bands is already over 1 at 0.3 eV, the lowest energy that is looked at, so no onset is given. A clear window, in which it stays under 1 just above the plasmon, is looked for only where the plasmon lies under 5 eV.", "At 633 nm, depending on the polarisation, it reflects 48% along a, 56% along b and 50% along c, a contrast of 8 points.", "The absorption of a small sphere of it in water has no strong, clear peak between 0.5 and 5 eV, but rises to 62 μm² per μm³ by 5 eV. The sphere's plasmon needs ε₁ near −3.5 and a small ε₂.", "From 2.71 eV to 3.22 eV, ε₁ is negative for one polarisation and positive for another, and that is the widest of several such stretches. But to count as hyperbolic it has to be larger in size than ε₂ in both, and no such range is 0.05 eV wide. Within that stretch it comes nearest at 3.00 eV, where ε is 1.6 + 9.3i along a, −1.4 + 7.9i along b and 0.34 + 9.9i along c."]}, "run_times": {"this_property": ["r²SCAN single point with independent-particle optics (14 atoms, 200 k-points, 100-point k-mesh for the optics, 176 bands, k·p interpolation between the k-points): 4.1 min on 4 vCPUs (Intel Xeon)."]}}